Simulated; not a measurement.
{"formula": "Na2Pb3NpSe6", "space_group": "C2/m", "property": "effective masses", "method": {"name": "r²SCAN+rVV10 without spin–orbit coupling or phonons, as the bare bands' conductivity masses, averaged over each edge's carriers at 300 K", "program": "The DFT code and BoltzTraP2 26.3.1", "known_error": "We have no test on magnets or on bands as narrow as its electrons', whose masses depend strongly on the functional, and whose real carriers often hop as small polarons."}, "notes": ["A carrier's mass is the harmonic mean over directions.", "The distance to the next band is the least at one k-point, among the states within 0.1 eV of the edge.", "The masses are averaged over magnetic domains.", "The moments are held in their order, which a real crystal may have lost at 300 K. Another order, even of nearly the same energy, can halve or double a heavy mass.", "In reality an actinide's 5f bands are much changed by spin–orbit coupling and by correlation, which are left out, so the figures for any edge that is made of them are only a rough guide.", "The remaining notes are on the crystal's structure and ground state.", "A partly filled 5f shell has several states in r²SCAN, and a calculation can end in one that is up to 0.1 eV per atom above the lowest, with another gap and another ranking of the magnetic orders.", "The ground state's moments on neptunium are the spins alone, without the orbital moments that spin–orbit coupling brings. The real moments on neptunium, and their order, may be quite different, or they may vanish.", "r²SCAN puts the filled 5f levels of neptunium too high and the empty ones too low, so the real gap may be much wider than r²SCAN's.", "With spin–orbit coupling a gap in r²SCAN+rVV10 is usually too narrow, so it needn't be nearer the real one than the gap without.", "r²SCAN+rVV10 can choose the wrong magnetic order, or give one to a crystal that really has none."], "caution": "Some of these results are doubtful; see the notes after them.", "structure": {"cell": {"a": 7.362, "b": 12.673, "c": 7.426, "beta": 108.82}, "sites": [["Na", "4g", 0, 0.1669, 0], ["Pb", "2c", 0, 0, 0.5], ["Pb", "4h", 0, 0.334, 0.5], ["Np", "2b", 0, 0.5, 0], ["Se", "4i", 0.2657, 0, 0.2449], ["Se", "8j", 0.2353, 0.3431, 0.2305]], "relaxed_in": "r²SCAN+rVV10", "starting_structure": "a calculated one from the Alexandria database"}, "values": {"electron_mass_mₑ": 6.1, "electron_masses_by_direction_mₑ": {"at 6° from c": 4.4, "along b": 5.8, "at 6° from the normal to the bc plane": 11}, "electron_density_of_states_mass_mₑ": 9.1, "effective_density_of_conduction_states_at_300_K_per_cm3": 6.9e+20, "distance_to_the_next_conduction_band_of_its_spin_eV": 0.0, "hole_mass_mₑ": 0.92, "hole_masses_by_direction_mₑ": {"at 2° from c": 0.51, "at 2° from the normal to the bc plane": 1.4, "along b": 1.8}, "hole_density_of_states_mass_mₑ": 1.0, "effective_density_of_valence_states_at_300_K_per_cm3": 2.5e+19, "distance_to_the_next_valence_band_of_its_spin_eV": 0.13}, "ground_state": {"method": "r²SCAN+rVV10", "program": "dft", "energy_above_hull_meV_per_atom": 0, "magnetic_order": "antiferromagnetic"}, "notes_on_the_results": {"notes": ["The magnetic cell is twice as large as the crystal's primitive cell. That folds the bands, so the next band can be the same one, brought from another wavevector.", "A check of the slopes at some points suggests that the interpolation makes the electrons about 10% too heavy.", "The remaining notes are on the crystal's structure and ground state.", "The ground state's band edges weren't searched for again with spin–orbit coupling, so its gap with that may be too wide."]}, "run_times": {"this_property": ["r²SCAN+rVV10 single point with band energies, 6 runs (24 atoms, 75 k-points, spin-polarised): from 19 min to 26 min (both of those: bands at 320 k-points) on 16 vCPUs (Intel Xeon), summing to 2.3 h.", "BoltzTraP2, band interpolation and Boltzmann transport (24 atoms, 14 bands, 563 irreducible k-points): 8 s on 4 vCPUs (AMD EPYC).", "Together these used 37 vCPU-hours."]}}